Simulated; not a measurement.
{"formula": "RbKAsH", "space_group": "Cm", "property": "band gap", "method": {"name": "HSE06, without phonons or spin–orbit coupling, but for the values that name the coupling", "program": "dft", "known_error": "In our tests on 150 semiconductors to which it gave 1 to 4 eV, HSE06 missed the measured gap by 0.3 eV on average, and was up to about 1 eV too narrow in ionic ones."}, "notes": ["HSE06's band edges were sought on its k-mesh, at points where the ground state's bands lie at or near their edges, and where its own levels pointed to a narrower gap. So a place that symmetry doesn't fix is usually taken from those bands, and is only rough.", "Coordinates of k are in the reciprocal axes of the conventional cell."], "structure": {"cell": {"a": 9.987, "b": 5.88, "c": 5.321, "beta": 120.73}, "sites": [["Rb", "2a", 0, 0, 0], ["K", "2a", 0.4552, 0, 0.4541], ["As", "2a", 0.7351, 0, 0.2669], ["H", "2a", 0.711, 0, 0.9582]], "relaxed_in": "r²SCAN+rVV10", "starting_structure": "a calculated one from the Alexandria database"}, "values": {"band_gap_eV": 1.8, "gap_type": "indirect", "valence_top_at": "near k = (0.67, 0, −0.67)", "conduction_bottom_at": "Γ", "least_direct_gap_eV": 1.96, "least_direct_gap_at": "Γ", "band_gap_with_spin_orbit_eV": 1.8}, "ground_state": {"method": "r²SCAN+rVV10", "program": "dft", "energy_above_hull_meV_per_atom": 27, "band_gap_eV": 1.34, "magnetic_order": "none"}, "notes_on_the_results": {"notes": ["Spin–orbit coupling doesn't change the gap in r²SCAN on this structure, and so is taken not to change HSE06's."]}, "run_times": {"this_property": ["HSE06 single point with band energies (4 atoms, 5×5×5 k-mesh, bands at 8 k-points): 23 s on 16 vCPUs (Intel Xeon).", "r²SCAN single point, 2 runs (4 atoms): 9 s (72 k-points) and 17 s (300 k-points) on 4 vCPUs (Intel Xeon).", "r²SCAN single point with band energies, 3 runs (4 atoms, 72 k-points): from 11 s (bands at 15 k-points) to 20 s (bands at 145 k-points) on 4 vCPUs (Intel Xeon), summing to 46 s.", "r²SCAN+SOC single point with band energies (4 atoms, 72 k-points, with a search for the band edges over many further k-points): 16 s on 16 vCPUs (Intel Xeon).", "Together these used 15 vCPU-minutes.", "Of these, the runs added for a study of the band edges with spin–orbit coupling (methods run: r²SCAN, r²SCAN+SOC) used 9.1 vCPU-minutes.", "A calculation may also rest on runs that weren't added for it."]}}